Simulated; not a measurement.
{"formula": "Sc5Mg2Rh2Pt", "space_group": "P4/mbm", "property": "plasma frequency and Fermi velocity", "method": {"name": "r²SCAN", "program": "The DFT code and BoltzTraP2 26.3.1", "known_error": "In our tests on 28 metals, its plasma frequencies missed the measured ones by 13% in the median and were mostly too high, most of all in the magnets Fe and FeSn, at 1.7 and 2.6 times the measured."}, "notes": ["BoltzTraP2 interpolated the bands from 6344 irreducible k-points. The sums over the Fermi surface are at 300 K, without spin–orbit coupling. The plasma frequency is Drude's, unscreened. All electrons are taken to have one mean free path λ, which isn't calculated. Correlations that make electrons heavier are left out."], "values": {"plasma_frequency_eV": 2.56, "rms_fermi_velocity_1e5_m_per_s": 2.4, "resistivity_times_mean_free_path_1e-16_ohm_m2": 21.6, "lowest_plasma_frequency_eV": 2.04, "highest_plasma_frequency_eV": 3.36, "resistivity_times_mean_free_path_along_best_axis_1e-16_ohm_m2": 16.5, "resistivity_times_mean_free_path_along_worst_axis_1e-16_ohm_m2": 25.6}, "structure": {"cell": {"a": 11.044, "c": 3.342}, "sites": [["Sc", "2c", 0, 0.5, 0.5], ["Sc", "8j", 0.0665, 0.1965, 0.5], ["Mg", "4g", 0.1765, 0.6765, 0], ["Rh", "4g", 0.367, 0.867, 0], ["Pt", "2a", 0, 0, 0]], "relaxed_in": "r²SCAN", "starting_structure": "a calculated one from the Alexandria database"}, "ground_state": {"method": "r²SCAN", "program": "dft", "energy_above_hull_meV_per_atom": 69, "magnetic_order": "none"}, "notes_on_the_results": {"notes": ["The plasma frequency is 2.04 eV in the ab plane and 3.36 along c, with a root mean square of 2.56. On their own k-mesh, these sums have 0.89 states per eV and atom at the Fermi level.", "The resistivity times λ is 25.6 × 10⁻¹⁶ Ω m² in the ab plane and 16.5 along c, with a harmonic mean of 21.6."]}, "run_times": {"this_property": ["r²SCAN single point with band energies, 25 runs (20 atoms, 108 k-points): from 9 s (bands at 66 k-points) to 95 s (bands at 320 k-points) on 16 vCPUs, summing to 20 min.", "BoltzTraP2, band interpolation and Boltzmann transport, 6 runs (20 atoms, 14 bands): from 3 s (33 irreducible k-points) to 48 s (2,385 irreducible k-points) on 4 vCPUs (AMD EPYC), summing to 71 s.", "BoltzTraP2, band interpolation and Boltzmann transport (20 atoms, 14 bands, 6,344 irreducible k-points): 3.3 min on 32 vCPUs (Intel Xeon).", "Together these used 7.3 vCPU-hours."]}}